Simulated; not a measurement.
{"formula": "USb", "space_group": "R-3m", "property": "Bader charges", "method": {"name": "r²SCAN+rVV10, with Bader's analysis of the density", "program": "our DFT code", "known_error": "In our tests on over 100 crystals, our DFT code's and VASP's mean charges of an element differed by 0.01 e in the median, and by about 0.3 e at most, in perchlorates, where our DFT code's match a calculation with all the electrons."}, "notes": ["A Bader charge is not an oxidation state: in a salt it's usually smaller, and in an alloy it also counts how the atoms share the space.", "Our own script averages the atoms' charges, and gives any maximum of the density on a bond between two like atoms of a non-metal or metalloid to those atoms.", "Electrons between the atoms, as in an electride, count as an atom's unless the density has a maximum there.", "The values leave out spin–orbit coupling.", "The remaining notes are on the crystal's structure and ground state.", "A partly filled 5f shell has several states in r²SCAN, and a calculation can end in one that is up to 0.1 eV per atom above the lowest, with another gap and another ranking of the magnetic orders. In our tests, r²SCAN's volumes for metals with moments on uranium ran from 4% too small to 7% too large. An order of the 5f electrons can distort a crystal far more here than it really does: in our tests it strained a cubic one by 3.5%.", "DFT can miss strong correlation in the 5f bands of uranium, so the real states at the Fermi level may be quite different.", "r²SCAN+rVV10 can give a metal moments that are too large, or that the real one lacks, and can choose the wrong order."], "caution": "The crystal's structure or ground state is in some doubt; see the notes after the results.", "structure": {"cell": {"a": 4.339, "c": 11.396}, "sites": [["U", "3a", 0, 0, 0], ["Sb", "3b", 0, 0, 0.5]], "relaxed_in": "r²SCAN+rVV10", "starting_structure": "a measured one from the Crystallography Open Database"}, "values": {"mean_charges_e": {"U": 1.49, "Sb": -1.49}, "mean_basin_volumes_Å3": {"U": 24.6, "Sb": 37.4}}, "ground_state": {"method": "r²SCAN+rVV10", "program": "our DFT code", "energy_above_hull_meV_per_atom": 0, "magnetic_order": "ferromagnetic", "kind_of_order_is_decided_in_this_method": false}, "notes_on_the_results": {"notes": ["The remaining notes are on the crystal's structure and ground state.", "Its volume ends 5% larger than in the measured structure from which it began, which is beyond the usual error.", "The crystal's relaxation began in space group Fm-3m with 2 atoms in the primitive cell, and didn't keep that symmetry.", "The ground state's moments on uranium are the spins alone, without the orbital moments that spin–orbit coupling brings. The real moments on uranium, and their order, may be quite different, and in many such metals they vanish.", "The magnetic order is undecided, since an order that lay near or below parallel spins in rougher runs has no final run on this structure.", "Spin–orbit coupling takes the ground state's density of states at the Fermi level from 0.29 to 0.56 per eV per atom. So large a change may come from a sharp peak, and is then unreliable."]}, "run_times": {"this_property": ["Our DFT code, r²SCAN+rVV10 single point with Bader charges (4 atoms, 2,025 k-points, spin-polarised): 44 s on 16 vCPUs (AMD EPYC)."]}}